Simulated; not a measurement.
{"material": "A free film of polar orthorhombic (Pca2₁) ZrO2 with (111) faces, 8 layers of cations thick, at its crystal's own lattice, with 4 × (O replaced by 2 F) on each face of the cell", "series": ["A free film of polar orthorhombic (Pca2₁) ZrO2 with (111) faces, 8 layers of cations thick, at its crystal's own lattice, with both faces ended alike. What changes is the ending.", "A free film of polar orthorhombic (Pca2₁) ZrO2 with (111) faces, at its crystal's own lattice, with 4 × (O replaced by 2 F) on each face of the cell. What changes is the thickness.", "A free film of a compound in the phase polar orthorhombic (Pca2₁) with (111) faces, 8 layers of cations thick, at its crystal's own lattice, with 4 × (O replaced by 2 F) on each face of the cell. What changes is the compound.", "A free film of ZrO2 with faces that come from the fluorite cube's {111}, 8 layers of cations thick, at its crystal's own lattice, with 4 × (O replaced by 2 F) on each face of the cell. What changes is the phase and its face."], "method": "Plane-wave PAW DFT in VASP 6.6.1, with static nuclei and a 600 eV cutoff, on a neutral periodic film of Zr32O56F16 with 14 Å of vacuum and a dipole correction. It was cut from the crystal's r²SCAN+rVV10 structure (indexed on a cell of 5.273, 5.062 and 5.085 Å at 90.0°, 90.0° and 90.0°), with a face of 7.175 × 7.310 Å at 60.8°. Energies are on a 1×2 k-mesh that is shifted off Γ. Levels are on a 2×2 one with Γ, which can miss a band's edge, and so are HSE06's energies, as differences from r²SCAN+rVV10's. One-shot HSE06 is HSE06's energy and levels on r²SCAN+rVV10's orbitals, without self-consistency. There is no vibrational energy, substrate or electrode. The learned potential PET-MAD, with an electrostatic term of ours, relaxed 1730 arrangements of a face on 1 cut of the crystal, with the inside held, and then 43 whole films. It also relaxed 19 starts made from the forms that like films take at another thickness or strain, in a smaller cell or in a like compound. This film comes from such a start. With steps from PET-MAD, r²SCAN+rVV10 relaxed 14 structures, and this is the lowest that keeps the phase. The others ended +0.14, -0.19, -0.19, +0.25, +0.34, +0.44, +0.45, +0.47, +0.65, +0.72, +1.13, +1.17 and +1.26 eV from it. No larger cell was searched, and no other phase unless this film or a like one fell into it. Every atom was free, with no symmetry. The other functionals' values are single points on that structure and on its crystal's. By our own marks, a film keeps its phase if at most a twentieth of its middle layers' bonds break, as few are new, and as vectors they lie within 0.35 Å of the crystal's on average. A bond that moves by over 1.2 Å counts as broken.", "known_errors": ["We have no measured energy for this sort of ending.", "The crystals' ionisation energies in HSE06, one-shot or self-consistent, against 9 from photoemission on oxides and GaN: 7% off on average (our mark is 10%), and 3 are too large in size; the changes between them are 71% off (mark 50%), and 24 of 27 go the right way. This missed our marks.", "A search with twice the effort, from another seed, found a lower form, by over 0.02 J/m², in 3 of 34 films with an ending or moved ions that keep their phase. The largest gain was 0.09 J/m², or 8% of their mean surface energy.", "The records give the forms so found, but a film with no such start may have missed as much.", "In PBEsol, Quantum ESPRESSO's energies for each area differ from VASP's by 1.1% on average, in 82 of our bare films.", "On average over the 319 of our bare ZrO2 films that had both, one-shot HSE06 differs from self-consistent HSE06 by 0.2% in the energy for each area, +0.05 eV (+0.6%) in the ionisation energy and +0.12 eV (+2.4%) in the gap."], "doubts": ["Some of these results are doubtful; see the notes after them."], "thickness_at_the_crystal's_density_nm": 2.37, "r²SCAN+rVV10_phase": "Of the 137 bonds that its middle has as cut, it has broken 0, and it has made 0 new. As vectors they lie 0.12 Å from the crystal's. The coordination there is 6.6. So it keeps its phase. It is only metastable, as another film that was found lies 0.19 eV a cell (6 meV per cation) lower in r²SCAN+rVV10, at the same lattice. Of the 148 bonds that that one's middle has as cut, it has broken 4, and it has made 10 new. As vectors they lie 0.48 Å from the crystal's. The coordination there is 6.5. So it has left its phase, as it was cut. Of the compound's crystals that we calculated, each turned and strained to fit, the nearest to its middle is tetragonal (P4₂/nmc), with the atoms a root-mean-square 0.15 Å off, and the next is cubic P-43m (the rhombohedral R3m phase before any strain), at 0.23 Å. That is no close fit.", "energies": {"about": "The film's energy over that of its crystal and the gases, for the area of its two faces, so it's their mean. The cell takes up 16 HF and gives off 8 H2O, as free molecules at 0 K.", "excess_energy_J_per_m2": {"r²SCAN+rVV10": -0.954, "r²SCAN": -1.132, "PBEsol": -0.883, "LDA": -0.993, "one-shot HSE06": -0.992}, "the_compound's_usual_phase": "monoclinic (P2₁/c)", "the_film's_energy_over_that_phase's_crystal_and_the_gases_meV_per_cation": {"r²SCAN+rVV10": -135.5, "r²SCAN": -152.1, "PBEsol": -105.4, "LDA": -137.2, "one-shot HSE06": -114.6}, "its_own_crystal's_part_of_that_meV_per_cation": {"r²SCAN+rVV10": 34.8, "r²SCAN": 50.0, "PBEsol": 52.3, "LDA": 40.1, "one-shot HSE06": 62.4}, "coverage": "8.74 × (O replaced by 2 F) per nm²", "energy_of_the_change_from_the_bare_film_eV": {"for": "each (O replaced by 2 F)", "r²SCAN+rVV10": -1.881, "r²SCAN": -1.831, "PBEsol": -1.614, "LDA": -1.871, "one-shot HSE06": -1.651, "methods_agree_on_the_sign": "yes"}}, "r²SCAN+rVV10_stress": {"about": "The film's stress beyond its crystal's, as the mean of its two faces. It's positive where a face would shrink, and x is along the cell's first axis.", "excess_stress_N_per_m": {"xx": -1.19, "yy": -0.07, "xy": 0.23}}, "r²SCAN+rVV10_polarisation": {"the_crystal's_bound_charge_by_formal_charges": "0.91 e on each face of the cell (32 μC/cm²), positive on the bottom", "cations'_mean_shift_against_the_anions_along_x_y_and_the_normal_A": {"in_the_crystal": [0.205, -0.115, -0.169], "in_the_film's_middle": [0.197, -0.095, -0.062]}, "about_that_shift": "The film's is the crystal's, plus the mean change in each middle cation's offset from the centre of the 8 anions that are its nearest in the unstrained crystal.", "that_shift_in_the_middle_along_the_crystal's_as_percent_of_it": 74}, "levels_eV": {"the_top's_vacuum_over_the_bottom's": {"r²SCAN+rVV10": 1.53, "r²SCAN": 1.53, "PBEsol": 1.39, "LDA": 1.41}, "about_the_edges": "Against the vacuum beside each face. The film's own edges are its last filled and first empty levels, wherever in the film they lie. The crystal's edges are those of the bulk, placed by the mean potential at the middle layers' cations, so they leave out surface states and confinement.", "the_film's_own_edges": {"r²SCAN+rVV10": {"top": {"ionisation_energy": 8.65, "electron_affinity": 5.99}, "bottom": {"ionisation_energy": 7.12, "electron_affinity": 4.46}, "gap": 2.66}, "one-shot HSE06": {"top": {"ionisation_energy": 9.42, "electron_affinity": 5.51}, "bottom": {"ionisation_energy": 7.89, "electron_affinity": 3.98}, "gap": 3.91}}, "the_crystal's_edges": {"r²SCAN+rVV10": {"top": {"ionisation_energy": 9.45, "electron_affinity": 5.07}, "bottom": {"ionisation_energy": 7.92, "electron_affinity": 3.54}, "gap": 4.39}, "one-shot HSE06": {"top": {"ionisation_energy": 10.2, "electron_affinity": 4.59}, "bottom": {"ionisation_energy": 8.67, "electron_affinity": 3.06}, "gap": 5.6}}, "change_in_the_crystal's_ionisation_energy_from_the_bare_film_as_the_faces'_mean": {"r²SCAN+rVV10": 1.27, "one-shot HSE06": 1.27, "methods_agree_on_the_sign": "yes"}}, "r²SCAN+rVV10_structure": {"about": "Coordinations are Hoppe's effective ones, with their weighted bond lengths. An anion's charge is Bader's, with its hydrogens'. A face's anions are those down to 1.2 Å under its outer layer of cations.", "space_group_within_0.05_A": "P1", "its_cut_leaves_two_like_faces": false, "the_crystal": {"coordination": 6.8, "bond_A": 2.148, "bader_charge_e": 2.68, "anions": ["4 O on 3 cations at 2.12 Å, -1.33 e", "4 O on 4 cations at 2.19 Å, -1.35 e"]}, "layers_of_cations_from_the_top": {"coordination": [6.3, 6.5, 6.5, 6.5, 6.6, 6.6, 6.6, 6.3], "bond_A": [2.092, 2.132, 2.138, 2.138, 2.14, 2.141, 2.143, 2.099], "bader_charge_e": [2.76, 2.68, 2.68, 2.68, 2.68, 2.68, 2.69, 2.74]}, "spacings_between_them_A": [3.434, 2.995, 2.989, 2.985, 2.981, 2.967, 3.207], "their_changes_from_the_crystal's_percent": [15.8, 1.0, 0.8, 0.6, 0.5, 0.0, 8.1], "each_face's_anions_and_any_foreign_ones_inside": {"top": ["2 F on 1 cation at 1.90 Å, -0.68 e", "5 F on 2 cations at 2.13 Å, -0.75 e", "1 F on 3 cations at 2.30 Å, -0.80 e", "2 O on 3 cations at 2.09 Å, -1.26 e"], "bottom": ["2 F on 1 cation at 1.88 Å, -0.65 e", "3 F on 2 cations at 2.16 Å, -0.75 e", "1 F on 3 cations at 2.27 Å, -0.80 e", "2 O on 3 cations at 2.07 Å, -1.26 e", "2 O on 4 cations at 2.21 Å, -1.34 e"], "inside": ["2 F on 2 cations at 2.18 Å, -0.80 e"]}, "cell_A": [[7.175, 0.0, 0.0], [3.572, 6.378, 0.0], [0.0, 0.0, 41.5]], "fractional_positions": {"F": "0.1944 0.4083 0.8313; 0.0550 0.7834 0.7872; 0.8560 0.5182 0.7831; 0.4547 0.4187 0.7789; 0.2907 0.1763 0.7668; 0.7427 0.9080 0.7522; 0.8180 0.2319 0.7500; 0.1641 0.5652 0.7359; 0.8589 0.0241 0.2636; 0.3022 0.7374 0.2558; 0.7441 0.4017 0.2437; 0.0707 0.0469 0.2137; 0.4447 0.7099 0.2024; 0.8997 0.4980 0.1983; 0.6826 0.2790 0.1869; 0.1213 0.7251 0.1687", "Zr": "0.1401 0.4746 0.7872; 0.0205 0.9273 0.7368; 0.5202 0.4749 0.7318; 0.4700 0.9513 0.7278; 0.6799 0.6163 0.6660; 0.6588 0.1107 0.6647; 0.1499 0.1634 0.6634; 0.1445 0.6441 0.6585; 0.3344 0.3018 0.5938; 0.3210 0.7982 0.5929; 0.8153 0.8456 0.5899; 0.8027 0.3359 0.5873; 0.9936 0.9895 0.5218; 0.9818 0.4818 0.5202; 0.4732 0.5310 0.5183; 0.4617 0.0215 0.5155; 0.6529 0.6745 0.4503; 0.6414 0.1665 0.4483; 0.1329 0.2160 0.4461; 0.1210 0.7065 0.4435; 0.3125 0.3578 0.3782; 0.3045 0.8478 0.3765; 0.7912 0.9005 0.3744; 0.7793 0.3929 0.3718; 0.9806 0.0414 0.3090; 0.9614 0.5345 0.3043; 0.4487 0.5795 0.3027; 0.4434 0.0767 0.2989; 0.6586 0.7294 0.2325; 0.1183 0.2847 0.2321; 0.6158 0.2051 0.2274; 0.1219 0.7256 0.2138", "O": "0.3344 0.7862 0.7486; 0.6779 0.6276 0.7174; 0.1476 0.0938 0.7111; 0.5323 0.2054 0.7109; 0.9444 0.8785 0.6924; 0.4126 0.5779 0.6835; 0.4846 0.9375 0.6773; 0.9970 0.4845 0.6741; 0.8150 0.2746 0.6636; 0.3489 0.2947 0.6465; 0.7988 0.8211 0.6393; 0.1914 0.8947 0.6382; 0.6039 0.5821 0.6183; 0.0759 0.2650 0.6098; 0.6578 0.1739 0.6068; 0.1450 0.6194 0.6067; 0.4793 0.9629 0.5895; 0.0042 0.9799 0.5745; 0.4561 0.5027 0.5674; 0.8556 0.5807 0.5657; 0.2639 0.2697 0.5457; 0.7333 0.9564 0.5379; 0.8051 0.3069 0.5351; 0.3164 0.8595 0.5351; 0.1367 0.6505 0.5176; 0.6624 0.6668 0.5027; 0.1158 0.1855 0.4953; 0.5145 0.2671 0.4936; 0.9221 0.9545 0.4737; 0.3912 0.6437 0.4661; 0.9767 0.5437 0.4635; 0.4642 0.9929 0.4631; 0.7958 0.3361 0.4459; 0.3213 0.3536 0.4307; 0.7759 0.8679 0.4234; 0.1713 0.9532 0.4215; 0.5788 0.6383 0.4021; 0.0468 0.3351 0.3945; 0.6373 0.2275 0.3918; 0.1226 0.6787 0.3907; 0.4531 0.0224 0.3756; 0.9814 0.0429 0.3594; 0.4377 0.5469 0.3515; 0.8185 0.6436 0.3492; 0.2338 0.3196 0.3302; 0.7021 0.0238 0.3235; 0.3069 0.9079 0.3210; 0.7816 0.3645 0.3185; 0.1059 0.7132 0.3075; 0.6334 0.7262 0.2838; 0.1007 0.2227 0.2795; 0.4634 0.3333 0.2769; 0.9831 0.5868 0.2517; 0.4407 0.0435 0.2435; 0.3046 0.3993 0.2135; 0.7860 0.8948 0.2115"}}, "notes_on_the_results": {"doubts": ["By formal charges, the crystal's polarisation and any moved ions leave over 11 μC/cm² on each face. So its energy and stress include those of the field and the changed polarisation throughout it, and aren't its faces' own.", "No barrier towards the lower film was calculated, so this one may only rest on a shoulder on the way there."]}, "run_times": ["a crystal's r²SCAN+rVV10 relaxation in VASP, with steps from PET-MAD, 10 runs (12 to 24 atoms): 274 to 1,537 s each on 16 vCPUs (AMD EPYC, Intel Xeon).", "a search of the faces with the learned potential PET-MAD, 5 runs (96 to 104 atoms): 288 to 919 s each on 16 vCPUs (AMD EPYC, Intel Xeon).", "a film's r²SCAN+rVV10 relaxation in VASP, with steps from PET-MAD, 36 runs (96 to 104 atoms): 657 to 8,449 s each on 32 vCPUs (AMD EPYC, Intel Xeon).", "relaxations with the learned potential PET-MAD, 6 runs (96 to 104 atoms): 54 to 251 s each on 8 vCPUs (AMD EPYC, Intel Xeon).", "a film's single points in VASP, in r²SCAN+rVV10, r²SCAN, PBEsol and the LDA, with Bader's charges by critic2, 2 runs (96 to 104 atoms): 1,735 to 1,956 s each on 32 vCPUs (AMD EPYC).", "a film's one-shot HSE06 single point in VASP, after one in r²SCAN+rVV10, 2 runs (96 to 104 atoms): 1,969 to 7,436 s each on 32 vCPUs (AMD EPYC, Intel Xeon).", "a crystal's single points in VASP, in r²SCAN+rVV10, r²SCAN, PBEsol and the LDA, with Bader's charges by critic2 (12 atoms): 209 s on 8 vCPUs (Intel Xeon).", "a crystal's one-shot HSE06 single point in VASP, after one in r²SCAN+rVV10, 3 runs (12 atoms): 171 to 297 s each on 8 vCPUs (AMD EPYC).", "a crystal's single points in VASP, in r²SCAN+rVV10, r²SCAN, PBEsol and the LDA, with Bader's charges by critic2, 2 runs (12 atoms): 179 to 240 s each on 16 vCPUs (AMD EPYC).", "a molecule's r²SCAN+rVV10 relaxation in VASP, and its single points in the other functionals, 2 runs (2 to 3 atoms): 457 to 496 s each on 16 vCPUs (AMD EPYC).", "a crystal's r²SCAN+rVV10 relaxation in VASP, with steps from PET-MAD, 2 runs (12 atoms): 330 to 446 s each on 8 vCPUs (Intel Xeon)."]}